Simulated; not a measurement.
{"formula": "LaNi5", "space_group": "P6/mmm", "property": "the elastic constants, and the bulk, shear and Young's moduli", "method": {"name": "small strains, starting from the crystal as relaxed in r²SCAN", "program": "our DFT code", "run_in": "r²SCAN", "as_run": ["Our DFT code strained the relaxed crystal, in r²SCAN."], "in_general": "The cell is strained slightly along each independent direction, its atoms are relaxed, and the elastic constants are read from the stresses, in the ground state's own method and magnetic order. The moduli are Hill's means for a dense polycrystal at 0 K. They say how a perfect crystal gives at first, and nothing of when it yields or breaks. Our DFT code, VASP or ABINIT gives the forces and stresses, and our own scripts fit the constants to them. Outside our DFT code they also relax the atoms, and they correct VASP's stress for its cutoff."}, "notes": ["Our DFT code strained the relaxed crystal, in r²SCAN."], "structure": {"cell": {"a": 4.96, "c": 3.938}, "sites": [["La", "1a", 0, 0, 0], ["Ni", "2c", "1/3", "2/3", 0], ["Ni", "3g", 0.5, 0, 0.5]], "relaxed_in": "r²SCAN", "starting_structure": "a measured one from the Crystallography Open Database"}, "values": {"bulk_modulus_in_GPa": 147, "shear_modulus_in_GPa": 62, "Young's_modulus_in_GPa": 164}, "notes_on_the_results": {"notes": ["Elastic constants in GPa (atoms relaxed under strains of about 2%, x along a and y in the plane of a and b): C₁₁ = 215, C₁₂ = 114, C₁₃ = 96.4, C₃₃ = 280, C₄₄ = 66.1.", "A polycrystal, by Hill's mean: bulk modulus 147 GPa, shear modulus 62.2 GPa, Young's modulus 164 GPa, Poisson's ratio 0.31."]}, "run_times": {"this_calculation": ["Our DFT code, r²SCAN relaxation in a fixed cell for the elastic constants, 4 runs (6 atoms, 3,332 k-points, spin-polarised): from 10 s (1 step) to 2.3 min (4 steps) on one H100 GPU, summing to 4.4 min.", "Our DFT code, r²SCAN relaxation in a fixed cell for the elastic constants (6 atoms, 3,332 k-points, spin-polarised, 1 step): 2.1 min on 4 vCPUs (Intel Xeon 6975P-C).", "Together these used 8.5 vCPU-minutes and 4.4 min of an H100."]}}